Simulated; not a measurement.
{"title": "Co-reactant's ligand exchange, on α-cristobalite SiO₂(101) with 4.9 single silanols per nm²: first NiCp₂ binds at O–H and loses Cp as CpH; and in this step NH₃ replaces the grafted group's Cp with NH₂, releasing CpH", "sort": "co-reactant's ligand exchange", "process": "Steps of this sort occur in a co-reactant's half-cycle of atomic layer deposition. These molecules and this surface are one of many combinations that were calculated for comparison, and need not be a working process.", "equation": "O–Ni(C₅H₅)* + NH₃ → O–Ni(NH₂)* + CpH", "notation": "A star marks what is bound to the surface. The atoms before a grafted atom count the surface's hydrogens that its ligands have taken, and it may be bonded to more. Cp is cyclopentadienyl.", "surface": "α-cristobalite SiO₂(101) with 4.9 single silanols per nm², carrying the product of O–H* + NiCp₂ → O–Ni(C₅H₅)* + CpH. Its Ni atom is bonded to one O of the face's own", "molecules": ["NiCp₂, bis(cyclopentadienyl)nickel", "NH₃, ammonia", "CpH, cyclopentadiene"], "series": [{"series": "on α-cristobalite SiO₂(101) with 4.9 single silanols per nm²: first M(C₅H₅)₂ binds at O–H and loses Cp as CpH; and in this step NH₃ replaces the grafted group's Cp with NH₂, releasing CpH", "what_changes": "the central atom M", "here": "Ni"}, {"series": "on α-cristobalite SiO₂(101) with 4.9 single silanols per nm²: first NiL₂ binds at O–H and loses L as HL; and in this step NH₃ replaces the grafted group's L with NH₂, releasing HL", "what_changes": "the ligand L", "here": "Cp"}, {"series": "on α-cristobalite SiO₂(101) with 4.9 single silanols per nm²: first NiCp₂ binds at O–H and loses Cp as CpH; and in this step HY replaces the grafted group's Cp with Y, releasing CpH", "what_changes": "the molecule HY", "here": "NH₃"}], "method": {"slab": "The slab was cut from the bulk crystal, with two sheets of tetrahedra. Its lowest layers are held at the bulk's places, and their cut bonds are capped with H. Its top was annealed with the learned potential PET-MAD-S 1.6, and r²SCAN+rVV10 then chose among several forms. The cell has r²SCAN+rVV10's own lattice constants. For this record DFT relaxed all but the 40 held atoms of the slab's 122 (NiSi₃₂C₅H₂₀O₆₄), in a periodic cell of 12.86 by 12.86 Å at 99° (1.63 nm²) that is 25 Å high.", "dft": "Plane-wave PAW DFT in our DFT code, with a cutoff of 540 eV (around which the plane waves fade out), the Γ point alone, Gaussian smearing of 0.01 eV and a dipole correction. Each gas is one molecule in a box, at the same cutoff. Structures were converged on r²SCAN+rVV10's own forces, to 0.03 eV/Å unless a doubt says otherwise, by our optimiser, in which a learned potential only chooses the next point. Each energy is then a single point with a search for lower electronic states, magnetic ones included. The values in HSE06-D3(BJ), rev-vdW-DF2, RPBE and ωB97M-V are such single points on r²SCAN+rVV10's structures, and not those methods' own minima or saddles. RPBE has no dispersion term, so can put a state that dispersion binds, as it does a large adsorbed molecule, far too high.", "search": "Paths were searched with the potential PET-MAD (PET-MAD-S 1.6, learned from r²SCAN without spin), with D3(BJ) added. From 2 choices of reacting atoms it relaxed 224 poses with the bonds half made, tried to climb from 32 of them to saddles, and drove the bonds from 20 other starts, and found 42 paths, repeats included. A second learned potential made 155 further searches for saddles and relaxed 200 poses of the adsorbed gas. The path that is given began as the second potential's proposal. 6 of the lowest paths were then tried in DFT. The record gives one that runs downhill from the gas if there is one, and otherwise the lowest, preferring those without side reactions. Each saddle has a negative curvature in DFT, and was followed down on both sides. A lower path, or another reaction altogether, may exist. Any barrier between the gas and the path's start wasn't searched for in DFT.", "zero_point_terms": "They are harmonic, from the vibrations of 16 atoms at and around the reacting bonds, with all the others held. Each is for r²SCAN+rVV10's own states, and needn't suit a method whose value is between others.", "warnings": "The optimiser's points go through the program's interface for dynamics, which can warn of a trajectory's energy whenever the search jumps to an unrelated structure. A real change of electronic state at a given structure shows against its single point, and is then listed as a doubt."}, "known_errors": ["This sort of step missed our check against measurements. Against 4 measured apparent activation energies, of silanes with silica's OH and of water with Al–CH₃, with zero-point terms added, r²SCAN+rVV10 was off by 0.27 eV on average (31% of their mean size), and too low in 2. On the same structures the error was 0.26 eV (30%) in HSE06-D3(BJ), 0.28 eV (33%) in rev-vdW-DF2, 0.48 eV (56%) in RPBE. Of 5 differences over 0.3 eV between those cases, r²SCAN+rVV10 had the right sign in 3, and was off by 0.45 eV (55%) on average. One reference was measured in supercritical CO₂, and one is our slope through two measured rates. No barrier of a metal precursor, or on a nitride, was checked. As a rough test of energies, one molecule's ligand exchanges in r²SCAN+rVV10 released this share of a whole cycle's measured heat, which includes the film's condensation: 72% for Al₂O₃.", "In 97 random steps of this kind, searched with one potential, a second search with twice the tries found a path more than 0.1 eV lower, or one with no barrier, in 16, where barriers averaged 0.9 eV. Three slower ones hadn't ended, and neither search can find a mechanism that wasn't among its routes.", "On our structures, mostly of non-metals, VASP's single points repeated 133 of r²SCAN+rVV10's barriers to 0.008 eV on average (1% of their mean size), and 159 reaction energies to 0.012 eV (1%). A finer k-mesh moved such values by under 0.01 eV on average (under 1%), and by 0.17 eV at most.", "Energies are electronic ones, extrapolated to no smearing, with no zero-point, thermal or entropy terms and no spin–orbit coupling. They hold for this slab and coverage, and the slab's size wasn't varied for this case."], "reacting_bonds": {"site_and_mechanism": "at the grafted Ni, with the molecule's hydrogen going straight to the C₅H₅", "bonds_to_form": ["H124–C114", "Ni112–N123"], "bonds_to_break": ["N123–H124"], "bonds_free_to_break_or_stay": ["Ni112–C113", "Ni112–C114", "Ni112–C115", "Ni112–C116", "Ni112–C117"]}, "outcome": "Two saddles were found on the path. The path's largest rise is from the path's start to the products apart.", "values": [{"quantity": "barrier", "definition": "The energy of saddle 2 less that of the path's start. It's the path's largest rise from a minimum to a later saddle.", "eV": {"r²SCAN+rVV10": 2.07, "HSE06-D3(BJ)": 2.12, "rev-vdW-DF2": 2.15, "RPBE": 2.24, "ωB97M-V": 2.27}, "agreement": "The slab's 4 methods with dispersion span 0.20 eV, or 10% of r²SCAN+rVV10's value.", "zero_point_term_to_add_eV": {"r²SCAN+rVV10": -0.15}}, {"quantity": "saddle's energy from the gas", "definition": "The energy of saddle 2 less that of the reactants apart. It's negative where the saddle lies below the gas's level.", "eV": {"r²SCAN+rVV10": 1.02, "HSE06-D3(BJ)": 1.09, "rev-vdW-DF2": 1.26, "RPBE": 1.81, "ωB97M-V": 1.22}, "agreement": "The slab's 4 methods with dispersion agree on the sign, and span 0.24 eV, or 24% of r²SCAN+rVV10's value. RPBE, without dispersion, has the same sign as r²SCAN+rVV10.", "zero_point_term_to_add_eV": {"r²SCAN+rVV10": -0.03}}, {"quantity": "reverse barrier", "definition": "The energy of saddle 2 less that of the path's end. It's the largest such rise on the way back from the path's end.", "eV": {"r²SCAN+rVV10": 0.6, "HSE06-D3(BJ)": 0.43, "rev-vdW-DF2": 0.7, "RPBE": 0.67, "ωB97M-V": 0.58}, "agreement": "The slab's 4 methods with dispersion span 0.27 eV, or 45% of r²SCAN+rVV10's value.", "zero_point_term_to_add_eV": {"r²SCAN+rVV10": -0.11}}, {"quantity": "largest rise", "definition": "Each method's own largest rise from one state to a later one, between the reactants and the products, among the states that it calculated. In r²SCAN+rVV10 it's from the path's start to the products apart.", "eV": {"r²SCAN+rVV10": 2.44, "HSE06-D3(BJ)": 2.31, "rev-vdW-DF2": 2.31, "RPBE": 2.24, "ωB97M-V": 2.37}, "agreement": "The slab's 4 methods with dispersion span 0.13 eV, or 5% of r²SCAN+rVV10's value.", "zero_point_term_to_add_eV": {"r²SCAN+rVV10": -0.12}}, {"quantity": "adsorption energy", "definition": "The energy of the path's start less that of the reactants apart. It's negative where the gas binds, before it reacts. Only places near the reacting sites were searched.", "eV": {"r²SCAN+rVV10": -1.05, "HSE06-D3(BJ)": -1.02, "rev-vdW-DF2": -0.88, "RPBE": -0.43, "ωB97M-V": -1.05}, "agreement": "The slab's 4 methods with dispersion agree on the sign, and span 0.17 eV, or 16% of r²SCAN+rVV10's value. RPBE, without dispersion, has the same sign as r²SCAN+rVV10.", "zero_point_term_to_add_eV": {"r²SCAN+rVV10": 0.12}}, {"quantity": "reaction energy", "definition": "The energy of the products apart less that of the reactants apart. It's negative where the step releases energy. The surface after was relaxed from this path's end, and may not be in its lowest form.", "eV": {"r²SCAN+rVV10": 1.4, "HSE06-D3(BJ)": 1.29, "rev-vdW-DF2": 1.43, "RPBE": 1.18, "ωB97M-V": 1.31}, "agreement": "The slab's 4 methods with dispersion agree on the sign, and span 0.14 eV, or 10% of r²SCAN+rVV10's value. RPBE, without dispersion, has the same sign as r²SCAN+rVV10.", "zero_point_term_to_add_eV": {"r²SCAN+rVV10": 0.0}}, {"quantity": "reaction energy to the lowest product found", "definition": "The same equation's energy, to the lowest product of a separate search over sites and conformers, which a learned potential proposed and DFT relaxed. No path to that product was calculated. This case's series take this value. Its route or site, before it relaxed: at the grafted Ni, with the molecule's hydrogen going straight to the C₅H₅. In it Ni112 is bonded to N123, O104 and O97; N123 is bonded to H125, H126 and Ni112.", "eV": {"r²SCAN+rVV10": 1.16, "HSE06-D3(BJ)": 1.1, "rev-vdW-DF2": 1.22, "RPBE": 1.03, "ωB97M-V": 1.08}, "agreement": "The slab's 4 methods with dispersion agree on the sign, and span 0.14 eV, or 12% of r²SCAN+rVV10's value. RPBE, without dispersion, has the same sign as r²SCAN+rVV10."}, {"quantity": "reaction energy before anything leaves", "definition": "The energy of the path's end less that of the reactants apart.", "eV": {"r²SCAN+rVV10": 0.42, "HSE06-D3(BJ)": 0.66, "rev-vdW-DF2": 0.56, "RPBE": 1.14, "ωB97M-V": 0.64}, "agreement": "The slab's 4 methods with dispersion agree on the sign, and span 0.24 eV, or 57% of r²SCAN+rVV10's value. RPBE, without dispersion, has the same sign as r²SCAN+rVV10.", "zero_point_term_to_add_eV": {"r²SCAN+rVV10": 0.08}}, {"quantity": "desorption energy of what leaves", "definition": "The energy of the products apart less that of the path's end. It includes the surface's relaxation afterwards, and no barrier to it was searched for.", "eV": {"r²SCAN+rVV10": 0.98, "HSE06-D3(BJ)": 0.63, "rev-vdW-DF2": 0.87, "RPBE": 0.04, "ωB97M-V": 0.67}, "agreement": "The slab's 4 methods with dispersion agree on the sign, and span 0.35 eV, or 36% of r²SCAN+rVV10's value. RPBE, without dispersion, has the same sign as r²SCAN+rVV10.", "zero_point_term_to_add_eV": {"r²SCAN+rVV10": -0.08}}], "rate_constants": {"about": "log₁₀ of rates in s⁻¹ over one saddle at one site, by harmonic transition-state theory. Each takes its method's energies, and r²SCAN+rVV10's quantum vibrations of the atoms that the zero-point terms cover, with those under 50 cm⁻¹ raised to that. The spread is that of the methods with dispersion. It isn't the whole error, since tunnelling, other paths, anharmonic motion and the other atoms' entropy are left out. None is given where a barrier is too low for the theory, or from a molecule that the method binds by under 3kT. They haven't been checked against measurements, and aren't rates of growth or etching.", "tables": [{"of": "From the gas over saddle 2. It's for a free site and an ideal gas at 1 Torr, and holds while adsorbed molecules mostly desorb again. None is given where they would mostly fill the site. The products lie above this saddle, so the whole step can be far slower.", "rates": [{"celsius": 100, "log10_per_second": {"r²SCAN+rVV10": null, "HSE06-D3(BJ)": null, "rev-vdW-DF2": -14.6, "RPBE": -22.1, "ωB97M-V": null}}, {"celsius": 200, "log10_per_second": {"r²SCAN+rVV10": -8.6, "HSE06-D3(BJ)": -9.3, "rev-vdW-DF2": -11.1, "RPBE": -17.0, "ωB97M-V": -10.7}, "spread_in_decades": 2.5}, {"celsius": 300, "log10_per_second": {"r²SCAN+rVV10": -6.7, "HSE06-D3(BJ)": -7.3, "rev-vdW-DF2": -8.8, "RPBE": -13.7, "ωB97M-V": -8.5}, "spread_in_decades": 2.1}, {"celsius": 400, "log10_per_second": {"r²SCAN+rVV10": -5.4, "HSE06-D3(BJ)": -5.9, "rev-vdW-DF2": -7.2, "RPBE": -11.3, "ωB97M-V": -6.9}, "spread_in_decades": 1.8}]}, {"of": "From the path's start over saddle 2. The molecule can desorb instead, so this doesn't rank gases by how readily they react. The products lie above this saddle, so the whole step can be far slower.", "rates": [{"celsius": 100, "log10_per_second": {"r²SCAN+rVV10": -13.4, "HSE06-D3(BJ)": -14.0, "rev-vdW-DF2": -14.4, "RPBE": -15.7, "ωB97M-V": -16.1}, "spread_in_decades": 2.7}, {"celsius": 200, "log10_per_second": {"r²SCAN+rVV10": -7.9, "HSE06-D3(BJ)": -8.4, "rev-vdW-DF2": -8.7, "RPBE": -9.7, "ωB97M-V": -10.0}, "spread_in_decades": 2.1}, {"celsius": 300, "log10_per_second": {"r²SCAN+rVV10": -4.3, "HSE06-D3(BJ)": -4.7, "rev-vdW-DF2": -5.0, "RPBE": -5.8, "ωB97M-V": -6.1}, "spread_in_decades": 1.8}, {"celsius": 400, "log10_per_second": {"r²SCAN+rVV10": -1.8, "HSE06-D3(BJ)": -2.1, "rev-vdW-DF2": -2.3, "RPBE": -3.1, "ωB97M-V": -3.3}, "spread_in_decades": 1.5}]}, {"of": "Backwards from the path's end over saddle 2. The molecule can desorb instead, so this doesn't rank gases by how readily they react.", "rates": [{"celsius": 100, "log10_per_second": {"r²SCAN+rVV10": 6.1, "HSE06-D3(BJ)": 8.4, "rev-vdW-DF2": 4.7, "RPBE": null, "ωB97M-V": 6.4}, "spread_in_decades": 3.7}, {"celsius": 200, "log10_per_second": {"r²SCAN+rVV10": 7.5, "HSE06-D3(BJ)": 9.3, "rev-vdW-DF2": 6.5, "RPBE": null, "ωB97M-V": 7.7}, "spread_in_decades": 2.8}, {"celsius": 300, "log10_per_second": {"r²SCAN+rVV10": 8.5, "HSE06-D3(BJ)": 10.0, "rev-vdW-DF2": 7.6, "RPBE": null, "ωB97M-V": 8.7}, "spread_in_decades": 2.4}, {"celsius": 400, "log10_per_second": {"r²SCAN+rVV10": 9.1, "HSE06-D3(BJ)": 10.4, "rev-vdW-DF2": 8.4, "RPBE": null, "ωB97M-V": 9.3}, "spread_in_decades": 2.0}]}]}, "notes": ["HSE06-D3(BJ)'s values are less sure, since the program warned of saddle 1 (dispersion reference change)."], "states": {"about": "All of these are r²SCAN+rVV10's, unless a key names another method. An atom's number is its place in the cell, and a bonded neighbour is any atom within about 1.3 times the sum of the covalent radii, which at a saddle can be a mere contact. Energies count from the surface before the step, with any arriving gas far away. An imaginary wavenumber is from DFT's curvature along a direction that the optimiser's model gave, so its size is a lower limit. Stiff vibrations are the harmonic ones above 1300 cm⁻¹, of the atoms around the reacting bonds alone. Atoms' moments are Hirshfeld's. A slab's gap and edges are those of the whole thin slab at its k-points, surface states and underside included, so they aren't the material's own. Where a molecule has no bound empty level, its LUMO is a state of its box. The dipole is the whole cell's, and is positive where its positive end is on top.", "in_order": [{"state": "the surface before the step", "is": "a minimum", "lengths_Å": {"Ni112–C113": 2.09, "Ni112–C114": 2.11, "Ni112–C115": 2.13, "Ni112–C116": 2.12, "Ni112–C117": 2.1}, "bonded_neighbours_Å": {"Ni112": "O104 1.81, C113 2.09, C117 2.10, C114 2.11, C116 2.12, C115 2.13", "C113": "H118 1.08, C117 1.42, C114 1.43, Ni112 2.09", "C114": "H119 1.08, C115 1.42, C113 1.43, Ni112 2.11", "C115": "H120 1.08, C116 1.42, C114 1.42, Ni112 2.13", "C116": "H121 1.08, C115 1.42, C117 1.42, Ni112 2.12", "C117": "H122 1.08, C113 1.42, C116 1.42, Ni112 2.10"}, "bader_charges_e": {"Ni112": 0.93, "C113": -0.13, "C114": -0.12, "C115": -0.1, "C116": -0.11, "C117": -0.12}, "moments_muB": {"cell": 2.0, "Ni112": 1.4, "O104": 0.12}, "gap_eV": {"r²SCAN+rVV10": 1.99, "HSE06-D3(BJ)": 3.66}, "band_edges_from_the_vacuum_eV": {"r²SCAN+rVV10": {"highest_filled": -5.7, "lowest_empty": -3.71}, "HSE06-D3(BJ)": {"highest_filled": -6.42, "lowest_empty": -2.75}}, "dipole_e_Å": 0.32}, {"state": "the arriving gas", "is": "a molecule of NH₃", "lengths_Å": {"N123–H124": 1.01}, "stiff_vibrations_per_cm": [1670, 1671, 3475, 3592, 3594], "bonded_neighbours_Å": {"N123": "H126 1.01, H124 1.01, H125 1.01", "H124": "N123 1.01"}, "bader_charges_e": {"N123": -1.05, "H124": 0.35}, "homo_lumo_gap_eV": {"r²SCAN+rVV10": 6.23, "HSE06-D3(BJ)": 6.76}}, {"state": "the path's start", "is": "a minimum", "energy_eV": -1.05, "lengths_Å": {"H124–C114": 4.03, "Ni112–N123": 2.05, "N123–H124": 1.02, "Ni112–C113": 2.15, "Ni112–C114": 2.17, "Ni112–C115": 2.15, "Ni112–C116": 2.17, "Ni112–C117": 2.17}, "bonded_neighbours_Å": {"Ni112": "O104 1.90, N123 2.05, C115 2.15, C113 2.15, C116 2.17, C117 2.17, C114 2.17", "C113": "H118 1.08, C114 1.42, C117 1.43, Ni112 2.15", "C114": "H119 1.08, C113 1.42, C115 1.42, Ni112 2.17", "C115": "H120 1.08, C114 1.42, C116 1.43, Ni112 2.15", "C116": "H121 1.08, C117 1.41, C115 1.43, Ni112 2.17", "C117": "H122 1.08, C116 1.41, C113 1.43, Ni112 2.17", "N123": "H126 1.01, H124 1.02, H125 1.02, Ni112 2.05", "H124": "N123 1.02"}, "bader_charges_e": {"Ni112": 1.01, "C113": -0.14, "C114": -0.12, "C115": -0.14, "C116": -0.11, "C117": -0.11, "N123": -1.11, "H124": 0.4, "sum over the atoms from the gas": 0.12}, "moments_muB": {"cell": 2.0, "Ni112": 1.44}, "gap_eV": {"r²SCAN+rVV10": 1.38, "HSE06-D3(BJ)": 3.32}, "dipole_e_Å": 0.45}, {"state": "saddle 1", "is": "a saddle", "energy_eV": -0.21, "lengths_Å": {"H124–C114": 2.81, "Ni112–N123": 2.06, "N123–H124": 1.01, "Ni112–C113": 2.76, "Ni112–C114": 2.92, "Ni112–C115": 2.48, "Ni112–C116": 2.03, "Ni112–C117": 2.17}, "angles_deg": {"N123–H124–C114": 96, "Ni112–C114–H124": 54, "H124–N123–Ni112": 112, "C113–Ni112–N123": 80, "C114–Ni112–N123": 74, "C115–Ni112–N123": 95, "C116–Ni112–N123": 126, "C117–Ni112–N123": 110}, "imaginary_wavenumber_per_cm": 147, "bonded_neighbours_Å": {"Ni112": "O104 1.87, C116 2.03, C117 2.17, N123 2.06", "C113": "H118 1.08, C114 1.39, C117 1.43", "C114": "H119 1.08, C113 1.39, C115 1.42", "C115": "H120 1.08, C114 1.42, C116 1.42", "C116": "H121 1.08, C115 1.42, C117 1.43, Ni112 2.03", "C117": "H122 1.08, C113 1.43, C116 1.43, Ni112 2.17", "N123": "H124 1.01, H125 1.02, H126 1.02, Ni112 2.06", "H124": "N123 1.01"}, "bader_charges_e": {"Ni112": 1.0, "C113": -0.06, "C114": -0.07, "C115": -0.1, "C116": -0.15, "C117": -0.15, "N123": -1.13, "H124": 0.4}, "moments_muB": {"cell": 2.0, "Ni112": 1.48, "C115": 0.13, "C113": 0.11}, "gap_eV": {"r²SCAN+rVV10": 1.48, "HSE06-D3(BJ)": 2.96}, "dipole_e_Å": 0.42}, {"state": "intermediate 1", "is": "a minimum", "energy_eV": -0.28, "lengths_Å": {"H124–C114": 2.46, "Ni112–N123": 2.0, "N123–H124": 1.02, "Ni112–C113": 2.94, "Ni112–C114": 3.3, "Ni112–C115": 2.87, "Ni112–C116": 2.09, "Ni112–C117": 2.14}}, {"state": "saddle 2", "is": "a saddle", "energy_eV": 1.02, "lengths_Å": {"H124–C114": 1.22, "Ni112–N123": 1.89, "N123–H124": 1.62, "Ni112–C113": 2.87, "Ni112–C114": 2.93, "Ni112–C115": 2.53, "Ni112–C116": 2.13, "Ni112–C117": 2.36}, "angles_deg": {"N123–H124–C114": 149, "Ni112–C114–H124": 56, "H124–N123–Ni112": 89, "C113–Ni112–N123": 77, "C114–Ni112–N123": 66, "C115–Ni112–N123": 88, "C116–Ni112–N123": 117, "C117–Ni112–N123": 105}, "imaginary_wavenumber_per_cm": 639, "bonded_neighbours_Å": {"Ni112": "O104 1.85, N123 1.89, C116 2.13", "C113": "H118 1.08, C117 1.38, C114 1.46", "C114": "H119 1.09, H124 1.22, C113 1.46, C115 1.47", "C115": "H120 1.08, C116 1.39, C114 1.47", "C116": "H121 1.08, C115 1.39, C117 1.45, Ni112 2.13", "C117": "H122 1.08, C113 1.38, C116 1.45", "N123": "H125 1.01, H126 1.01, Ni112 1.89", "H124": "C114 1.22"}, "bader_charges_e": {"Ni112": 1.12, "C113": -0.03, "C114": -0.12, "C115": -0.06, "C116": -0.14, "C117": -0.12, "N123": -1.24, "H124": 0.27}, "moments_muB": {"cell": 2.0, "Ni112": 1.58, "C115": 0.14}, "gap_eV": {"r²SCAN+rVV10": 1.37, "HSE06-D3(BJ)": 3.08}, "dipole_e_Å": 0.49}, {"state": "the path's end", "is": "a minimum", "energy_eV": 0.42, "lengths_Å": {"H124–C114": 1.09, "Ni112–N123": 1.84, "N123–H124": 2.85, "Ni112–C113": 2.32, "Ni112–C114": 2.71, "Ni112–C115": 2.4, "Ni112–C116": 2.16, "Ni112–C117": 2.12}, "bonded_neighbours_Å": {"Ni112": "N123 1.84, O104 1.88, C117 2.12, C116 2.16, C113 2.32", "C113": "H118 1.08, C117 1.37, C114 1.50, Ni112 2.32", "C114": "H124 1.09, H119 1.10, C113 1.50, C115 1.50", "C115": "H120 1.08, C116 1.37, C114 1.50", "C116": "H121 1.08, C115 1.37, C117 1.46, Ni112 2.16", "C117": "H122 1.08, C113 1.37, C116 1.46, Ni112 2.12", "N123": "H126 1.01, H125 1.01, Ni112 1.84", "H124": "C114 1.09"}, "bader_charges_e": {"Ni112": 1.1, "C113": -0.08, "C114": 0.04, "C115": -0.08, "C116": -0.09, "C117": -0.11, "N123": -1.18, "H124": 0.04}, "moments_muB": {"cell": 2.0, "Ni112": 1.47, "N123": 0.19, "C115": 0.13}, "gap_eV": {"r²SCAN+rVV10": 1.98, "HSE06-D3(BJ)": 3.78}, "dipole_e_Å": 0.8}, {"state": "the surface after the step", "is": "a minimum", "lengths_Å": {"Ni112–N123": 1.77}, "stiff_vibrations_per_cm": [1549, 3484, 3606], "bonded_neighbours_Å": {"Ni112": "N123 1.77, O104 1.78", "N123": "H125 1.01, H126 1.01, Ni112 1.77"}, "bader_charges_e": {"Ni112": 1.09, "N123": -1.19}, "moments_muB": {"cell": 2.0, "Ni112": 1.59, "N123": 0.25}, "gap_eV": {"r²SCAN+rVV10": 1.73, "HSE06-D3(BJ)": 3.64}, "band_edges_from_the_vacuum_eV": {"r²SCAN+rVV10": {"highest_filled": -6.4, "lowest_empty": -4.67}, "HSE06-D3(BJ)": {"highest_filled": -7.16, "lowest_empty": -3.53}}, "dipole_e_Å": 0.18}, {"state": "the leaving gas", "is": "a molecule of C₅H₆", "lengths_Å": {"H124–C114": 1.1}, "bonded_neighbours_Å": {"C113": "H118 1.08, C117 1.35, C114 1.50", "C114": "H124 1.10, H119 1.10, C113 1.50, C115 1.50", "C115": "H120 1.08, C116 1.35, C114 1.50", "C116": "H121 1.08, C115 1.35, C117 1.46", "C117": "H122 1.08, C113 1.35, C116 1.46", "H124": "C114 1.10"}, "bader_charges_e": {"C113": -0.05, "C114": 0.02, "C115": -0.05, "C116": -0.04, "C117": -0.04, "H124": 0.03}, "homo_lumo_gap_eV": {"r²SCAN+rVV10": 4.15, "HSE06-D3(BJ)": 5.0}}]}, "structures": {"about": "Positions in Å of the reacting groups and the atoms that hold them, with the vacuum along +z. The slab is periodic in its plane, so two bonded atoms may be printed a cell apart. The minima and saddles are r²SCAN+rVV10's.", "the path's start": "O104 4.48 11.64 14.11; Ni112 5.35 11.15 15.72; C113 7.28 10.52 16.44; C114 6.48 10.87 17.55; C115 6.10 12.23 17.41; C116 6.73 12.74 16.23; C117 7.45 11.69 15.63; H118 7.71 9.55 16.24; H119 6.16 10.21 18.34; H120 5.48 12.79 18.09; H121 6.62 13.74 15.84; H122 7.99 11.74 14.70; N123 3.88 9.73 15.97; H124 2.96 10.10 15.73; H125 4.10 9.02 15.27; H126 3.81 9.28 16.87", "saddle 1": "O104 4.71 11.63 14.20; Ni112 5.99 11.08 15.45; C113 8.63 11.21 16.25; C114 8.05 11.41 17.49; C115 6.99 12.34 17.34; C116 6.97 12.78 15.99; C117 7.95 12.01 15.28; H118 9.44 10.53 16.02; H119 8.32 10.91 18.41; H120 6.34 12.71 18.12; H121 6.40 13.61 15.59; H122 8.25 12.17 14.26; N123 6.16 9.25 16.36; H124 6.18 9.32 17.37; H125 5.44 8.59 16.08; H126 7.06 8.86 16.07", "saddle 2": "O104 4.81 11.62 14.22; Ni112 6.10 10.76 15.22; C113 8.84 11.02 16.07; C114 8.13 10.84 17.33; C115 7.06 11.84 17.30; C116 7.06 12.47 16.06; C117 8.16 11.92 15.28; H118 9.69 10.43 15.75; H119 8.66 10.61 18.25; H120 6.36 12.03 18.10; H121 6.42 13.28 15.74; H122 8.41 12.21 14.28; N123 6.47 9.09 16.02; H124 7.49 9.84 17.03; H125 5.79 8.58 16.58; H126 7.14 8.45 15.61", "the path's end": "O104 4.88 11.66 14.28; Ni112 6.22 10.92 15.36; C113 8.45 11.07 15.98; C114 7.98 11.32 17.38; C115 6.91 12.36 17.16; C116 7.02 12.86 15.89; C117 7.99 12.07 15.15; H118 9.16 10.30 15.70; H119 8.80 11.76 17.97; H120 6.25 12.73 17.93; H121 6.45 13.68 15.47; H122 8.27 12.22 14.12; N123 6.17 9.15 15.84; H124 7.65 10.43 17.92; H125 5.50 8.80 16.52; H126 7.00 8.58 15.87"}, "run_times": ["search for the lowest product with the learned potential PET-MAD and D3(BJ), 2 runs (126 to 133 atoms): 594 to 596 s each on 16 vCPUs (AMD EPYC, Intel Xeon).", "first guesses at the step's saddles with the learned potential PET-MAD and D3(BJ), 2 runs (126 to 133 atoms): 287 to 535 s each on 16 vCPUs (AMD EPYC, Intel Xeon).", "relaxations with a learned potential, and not DFT, 3 runs (115 to 126 atoms): 31 to 39 s each on one shared H100.", "checks of the proposed structures with the learned potential PET-MAD and D3(BJ), 3 runs (126 to 133 atoms): 55 to 564 s each on 8 vCPUs (AMD EPYC, Intel Xeon).", "r²SCAN+rVV10 relaxation in our DFT code, with the learned potential PET-MAD choosing the steps, 21 runs (112 to 126 atoms): 32 to 1,071 s each on 16 vCPUs (AMD EPYC, Intel Xeon).", "r²SCAN+rVV10 single point in our DFT code, with a search for lower electronic states, 24 runs (112 to 126 atoms): 43 to 495 s each on 16 vCPUs (AMD EPYC, AMD EPYC 9755, Intel Xeon, Intel Xeon 6975P-C, Intel Xeon Platinum 8488C).", "r²SCAN+rVV10 relaxation of a molecule in our DFT code, with the learned potential PET-MAD choosing the steps (21 atoms): 54 s on 16 vCPUs (AMD EPYC).", "r²SCAN+rVV10 single point of a molecule in our DFT code, with a search for lower electronic states (21 atoms): 27 s on 16 vCPUs (AMD EPYC).", "search for the step's paths with the learned potential PET-MAD and D3(BJ) (126 atoms): 5,924 s on 16 vCPUs (AMD EPYC).", "searches for saddles and their ends with a learned potential, and not DFT, 3 runs (126 atoms): 32 to 151 s each on one shared H100.", "turning groups about their bonds, with no energies: 2 s on 4 vCPUs (AMD EPYC).", "r²SCAN+rVV10 relaxation of a molecule in our DFT code, with the learned potential PET-MAD choosing the steps, 3 runs (4 to 11 atoms): 14 to 42 s each on 8 vCPUs (AMD EPYC, Intel Xeon).", "r²SCAN+rVV10 single point of a molecule in our DFT code, with a search for lower electronic states, 3 runs (4 to 11 atoms): 18 to 64 s each on 8 vCPUs (AMD EPYC, AMD EPYC 9755, Intel Xeon).", "r²SCAN+rVV10 search for saddles and their ends in our DFT code, with the learned potential PET-MAD choosing the steps, 3 runs (126 atoms): 1,789 to 8,215 s each on 16 vCPUs (AMD EPYC, Intel Xeon).", "rev-vdW-DF2 single point in our DFT code, with a search for lower electronic states, 2 runs (115 to 122 atoms): 65 to 84 s each on 16 vCPUs (AMD EPYC, Intel Xeon 6975P-C).", "RPBE single point in our DFT code, with a search for lower electronic states, 2 runs (115 to 122 atoms): 60 to 70 s each on 16 vCPUs (AMD EPYC).", "HSE06-D3(BJ) single point in our DFT code, with a search for lower electronic states (115 atoms): 20 s on one H100.", "ωB97M-V single point in our DFT code, with a search for lower electronic states (115 atoms): 40 s on one H100.", "rev-vdW-DF2 single point of a molecule in our DFT code, with a search for lower electronic states, 2 runs (4 to 11 atoms): 10 to 25 s each on 8 vCPUs (AMD EPYC, AMD EPYC 9755).", "RPBE single point of a molecule in our DFT code, with a search for lower electronic states, 2 runs (4 to 11 atoms): 6 to 10 s each on 8 vCPUs (AMD EPYC, AMD EPYC 9755).", "HSE06-D3(BJ) single point of a molecule in our DFT code, with a search for lower electronic states, 2 runs (4 to 11 atoms): 11 to 28 s each on 8 vCPUs (AMD EPYC, AMD EPYC 9755).", "ωB97M-V single point of a molecule in our DFT code, with a search for lower electronic states, 2 runs (4 to 11 atoms): 31 to 80 s each on 8 vCPUs (AMD EPYC, AMD EPYC 9755).", "HSE06-D3(BJ) single point in our DFT code, with a search for lower electronic states (122 atoms): 381 s on 16 vCPUs (AMD EPYC 9755).", "ωB97M-V single point in our DFT code, with a search for lower electronic states (122 atoms): 1,248 s on 16 vCPUs (AMD EPYC).", "rev-vdW-DF2 single points on 5 structures in our DFT code, with a search for lower electronic states (126 atoms): 691 s on 16 vCPUs (Intel Xeon).", "RPBE single points on 5 structures in our DFT code, with a search for lower electronic states (126 atoms): 375 s on 16 vCPUs (AMD EPYC 9755).", "HSE06-D3(BJ) single points on 5 structures in our DFT code, with a search for lower electronic states (126 atoms): 107 s on one H100.", "ωB97M-V single points on 5 structures in our DFT code, with a search for lower electronic states (126 atoms): 295 s on one H100.", "r²SCAN+rVV10 force constants by finite differences in our DFT code, 6 runs (115 to 126 atoms): 682 to 2,789 s each on 16 vCPUs (AMD EPYC, AMD EPYC 9755, Intel Xeon, Intel Xeon 6975P-C).", "r²SCAN+rVV10 force constants by finite differences in our DFT code, 2 runs (4 to 11 atoms): 44 to 312 s each on 8 vCPUs (AMD EPYC, AMD EPYC 9755)."]}